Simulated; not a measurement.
{"formula": "ScTi5Ga3", "space_group": "P6_3/mcm", "property": "relaxed structure and formation energy", "method": {"name": "r²SCAN", "program": "dft", "known_error": "On alloys and other crystals with few anions or none in our tests, it missed measured formation enthalpies by 0.05 eV per atom and volumes by 1.5% on average. Its competing phases and elements may have used any of our builds. Put on one zero, their energies agreed within 0.13 meV per atom in nine of ten, but about one magnetic run in fifty ended in another state."}, "notes": ["A learned potential took the relaxation's first steps, and DFT finished it. No distortion of lower symmetry was looked for, except any that an order of spins or orbitals brings, so the crystal may be unstable against one.", "The hull is built from a list of measured and predicted phases of these elements, in the same method. Most of those were relaxed by a learned potential and then loosely by DFT, which in a few left the potential's cell as it was.", "In our tests the cohesive energies of 22 transition metals missed by 0.4 eV per atom on average, and a compound carries its elements' errors in proportion.", "The states at the Fermi level are averaged over about 0.1 eV.", "A label such as Ti1 counts that element's sites, in the structure's order.", "The formation energy is relative to hcp Sc (ferromagnetic in r²SCAN, unlike the real metal; the moments lower that metal by about 40 meV per Sc atom), ω-Ti (lower in r²SCAN than its usual form) and α-Ga.", "Our list of phases has no other structure of this formula, so none was compared.", "r²SCAN can give a metal moments that are too large, or that the real one lacks, and can choose the wrong order."], "caution": "Some of these results are doubtful; see the notes after them.", "structure": {"cell": {"a": 7.89, "c": 5.601}, "sites": [["Sc", "2b", 0, 0, 0], ["Ti", "4d", "1/3", "2/3", 0], ["Ti", "6g", 0.3447, 0, 0.25], ["Ga", "6g", 0.6703, 0, 0.25]], "relaxed_in": "r²SCAN", "before_relaxation": {"source": "a calculated one from the Alexandria database", "space_group": "P6_3/mcm", "cell": {"a": 7.916, "c": 5.574}, "sites": [["Sc", "2b", 0, 0, 0], ["Ti", "4d", "1/3", "2/3", 0], ["Ti", "6g", 0.343, 0, 0.25], ["Ga", "6g", 0.669, 0, 0.25]]}}, "values": {"formation_energy_eV_per_atom": -0.431, "energy_above_hull_meV_per_atom": 46, "cohesive_energy_eV_per_atom": 4.43, "band_gap_eV": 0.0, "states_at_fermi_level_per_eV_per_atom": 0.76, "unenhanced_sommerfeld_coefficient_mJ_per_K2_per_mol_of_atoms": 1.78, "density_g_per_cm3": 5.43, "volume_Å3_per_atom": 16.78, "magnetic_order": "antiferromagnetic", "kind_of_order_is_decided_in_this_method": true, "net_moment_μB_per_formula_unit": 0.0, "dimensions_of_bonding": 3, "is_polar": false, "nearest_neighbours_Å": {"Ti–Ga": 2.57, "Sc–Sc": 2.8, "Ti–Ti": 2.8}, "neighbours": {"Sc": "2 Sc at 2.80 Å, 6 Ga at 2.95 Å and 6 Ti at 3.06 Å", "Ti1": "8 Ti (2 at 2.80 and 6 at 2.94 Å) and 6 Ga at 2.99 Å", "Ti2": "5 Ga (1 at 2.57, 2 at 2.66 and 2 at 2.80 Å), 4 Ti at 2.94 Å and 2 Sc at 3.06 Å", "Ga": "9 Ti at 2.57 to 2.99 Å and 2 Sc at 2.95 Å"}, "shortest_distances_of_other_pairs_Å": {"Ga–Ga": 3.82}, "lowest_mixture_of_other_formulas": [{"formula": "Ti2Ga", "space_group": "P6_3/mmc", "share_of_atoms": 0.667, "formation_energy_eV_per_atom": -0.46, "structure_is_from": "the Materials Project"}, {"formula": "Sc3Ga2", "space_group": "I4/mcm", "share_of_atoms": 0.185, "formation_energy_eV_per_atom": -0.643, "structure_is_from": "the Materials Project"}, {"formula": "Ti3Ga", "space_group": "P6_3/mmc", "share_of_atoms": 0.148, "formation_energy_eV_per_atom": -0.346, "structure_is_from": "the Materials Project"}], "energy_above_that_mixture_meV_per_atom": 46}, "notes_on_the_results": {"notes": ["In its magnetic order, a distortion shifts atoms by up to 0.02 Å, which is averaged out in the structure that is given."]}, "run_times": {"relaxation_and_ground_state": ["The learned potential PET-MAD, first guess at the structure, which DFT may not use (18 atoms): 13 s on 4 vCPUs (AMD EPYC).", "r²SCAN single point, 3 runs (18 atoms): from 7 s (175 k-points, light settings) to 14 s (36 k-points, spin-polarised) on 4 vCPUs (AMD EPYC), summing to 33 s.", "r²SCAN single point, 32 runs (spin-polarised): from 6 s to 2.7 min (both of those: 18 atoms, 175 k-points, light settings) on 16 vCPUs, summing to 26 min.", "r²SCAN relaxation, 4 runs (18 atoms, 175 k-points, spin-polarised): from 24 s (5 steps) to 49 s (6 steps) on 16 vCPUs, summing to 2.5 min.", "r²SCAN single point with band energies (18 atoms, 441 k-points, bands at 133 k-points, spin-polarised): 95 s on 16 vCPUs (AMD EPYC).", "Together these used 8.1 vCPU-hours."]}}